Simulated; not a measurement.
{"formula": "FeV2O4", "space_group": "Fd-3m", "property": "relaxed structure and ground state", "method": {"name": "r²SCAN0", "program": "dft", "in_general": "The crystal is relaxed with density functional theory in a plane-wave PAW code, using r²SCAN0, a hybrid of r²SCAN with a quarter of exact exchange, with spin. DFT starts from a learned potential's guess (PET-MAD or PET-OMat) where that lies near the starting structure, and from the starting structure too where the guess goes far. A few collinear magnetic orders are tried wherever a moment survives, and the relaxation keeps the starting symmetry unless such an order lowers it. All this is at 0 K, for perfectly ordered crystals, without zero-point energy, spin–orbit coupling, a Hubbard U or long-range dispersion forces. Here r²SCAN relaxes each crystal first and searches its magnetic orders. r²SCAN0 then relaxes it again on a coarser k-mesh, and its energy is corrected to the usual mesh by the change that r²SCAN shows between the two. In HSE06, where we tested it, that leaves an error of about 2 meV per atom in an insulator, and up to 20 in a metal. Where both functionals give a crystal no moments and a gap of over 0.15 eV, and r²SCAN shows that the coarser mesh displaces its structure, that is corrected in the same way."}, "caution": "Some of these results are doubtful; see the notes after them.", "structure": {"origin_choice": 2, "cell": {"a": 8.438}, "sites": [["Fe", "8a", 0.125, 0.125, 0.125], ["V", "16d", 0.5, 0.5, 0.5], ["O", "32e", 0.2618, 0.2618, 0.2618]], "relaxed_in": "r²SCAN0", "starting_structure": "a measured one from the Crystallography Open Database", "before_relaxation": {"space_group": "Fd-3m", "origin_choice": 2, "cell": {"a": 8.453}, "sites": [["Fe", "8a", 0.125, 0.125, 0.125], ["V", "16d", 0.5, 0.5, 0.5], ["O", "32e", 0.261, 0.261, 0.261]]}}, "values": {"volume_Å3_per_atom": 10.73, "density_g_per_cm3": 4.9, "formation_energy_eV_per_atom": -2.793, "band_gap_eV": 3.25, "least_direct_gap_eV": 3.34, "magnetic_order": "ferrimagnetic", "net_spin_moment_μB_per_formula_unit": 0.0, "largest_atomic_spin_moment_μB": 3.37}, "measured": ["Measured at an unlisted temperature: a = 8.453 Å (Reuter et al., Zeitschrift für anorganische und allgemeine Chemie, 1969; COD 9012329). The relaxed volume is 0.5% smaller. In the measured cell, the relaxed fractional coordinates put every atom within 0.02 Å of its measured place."], "notes_on_the_results": {"notes": ["Relaxed FeV₂O₄: space group Fd-3m, 14 atoms in the primitive cell, 10.73 Å³ per atom, 4.90 g/cm³", "Neighbours: Fe has 4 O at 2.00 Å [FeO₄ tetrahedron]. V has 6 O at 2.02 Å [VO₆ octahedron, angles 84 to 96°]. O has 1 Fe at 2.00 Å and 3 V at 2.02 Å. The shortest V–V distance is 2.98 Å, Fe–V 3.50 Å and Fe–Fe 3.65 Å.", "Formation energy: −2.793 eV per atom, from ferromagnetic bcc Fe (space group Im-3m), bcc V (space group Im-3m, ferromagnetic in the lowest state that our search found in r²SCAN0, unlike the real metal) and O₂ molecules.", "Magnetism: undecided, since the states that were compared may fill their orbitals differently. The results here are for the one that ends lowest, which is ferrimagnetic, with no net moment. That doubt is from r²SCAN's search. Spins are parallel out to 2.98 Å, and opposed in all of the Fe–V pairs at 3.50 Å and in none of the Fe–Fe pairs at 3.65 Å. The moments within atomic spheres, whose radii are about 0.4 of each atom's shortest bond and so grow with it, are Fe 3.37, V −1.55 μB. r²SCAN searched the magnetic orders from 20 collinear starts. r²SCAN0 ran three states with opposed spins, and at least the lowest was then relaxed in it, as were parallel spins. In r²SCAN0 it lies 34 meV per Fe or V atom below them. This order was started from the structure to which parallel spins had relaxed.", "This state strains the crystal by up to 2.8% and shifts atoms by up to 0.08 Å, which is averaged out in the structure above. Before that averaging, V has 6 O (2 at 1.99, 2 at 2.00 and 2 at 2.06 Å). With that distortion the space group is C2/c. It comes from an order of the d orbitals, and not from the spins. Parallel spins have it too, and reached it from a start whose orbitals a U had ordered, though no U is in the results.", "r²SCAN0 began from r²SCAN's result, and ran on a coarser k-mesh. r²SCAN makes this crystal a metal, unlike r²SCAN0, so it can't correct the energy for that mesh, which may leave it off by a few meV per atom.", "r²SCAN had relaxed the crystal to 10.49 Å³ per atom.", "Band gap (r²SCAN0): 3.25 eV, indirect, from a point near k = (0.94, 0.23, 0.08) to Γ. Both edges belong to the spin of the negative moments. The least direct gap within one spin is 3.34 eV, at Γ. Here k is in the reciprocal axes of the conventional cell. On this structure r²SCAN has no gap."]}, "run_times": {"this_calculation": ["r²SCAN single point, 13 runs (spin-polarised): from 13 s (14 atoms, 128 k-points, light settings) to 91 s (28 atoms, 64 k-points, light settings) on 4 vCPUs, summing to 7.8 min.", "r²SCAN relaxation (14 atoms, 6×6×6 k-mesh, spin-polarised, 6 steps): 25 s on 16 vCPUs (AMD EPYC).", "r²SCAN single point, 20 runs (14 atoms): from 6 s (5×5×5 k-mesh, light settings) to 2.6 min (600 k-points, spin-polarised) on 4 vCPUs, summing to 9.3 min.", "r²SCAN single point, 5 runs (spin-polarised): from 12 s (28 atoms, 64 k-points, light settings) to 21 s (14 atoms, 600 k-points) on 16 vCPUs (AMD EPYC), summing to 76 s.", "r²SCAN relaxation, 5 runs (14 atoms, spin-polarised): from 8 s (7×7×7 k-mesh, 5 steps) to 28 s (245 k-points, 9 steps) on 16 vCPUs, summing to 91 s.", "r²SCAN0 single point, 5 runs (14 atoms, spin-polarised): from 29 s to 12 min (both of those: 4×4×4 k-mesh) on 16 vCPUs, summing to 18 min.", "PBEsol+U single point, 3 runs (14 atoms, 16 k-points, spin-polarised): 7 to 20 s each on 4 vCPUs, summing to 35 s.", "PBEsol+U search for the lowest filling of the orbitals, 2 runs (14 atoms, 16 k-points, spin-polarised, light settings): 50 s to 3.0 min each on 4 vCPUs (Intel Xeon).", "r²SCAN0 single point, 2 runs (14 atoms, 4×4×4 k-mesh, spin-polarised): 1.9 to 11 min each on 16 vCPUs (AMD EPYC).", "PBEsol+U single point (14 atoms, 16 k-points, spin-polarised): 26 s on 4 vCPUs (Intel Xeon).", "r²SCAN0 relaxation (14 atoms, 4×4×4 k-mesh, spin-polarised, 8 steps): 56 min on 16 vCPUs (AMD EPYC).", "r²SCAN0 relaxation, 2 runs (14 atoms, 4×4×4 k-mesh, spin-polarised): 1.9 min (6 steps) and 3.7 min (5 steps) on 16 vCPUs.", "r²SCAN single point with band energies (14 atoms, 600 k-points, bands at 400 k-points, spin-polarised): 44 s on 16 vCPUs (Intel Xeon).", "r²SCAN single point with band energies (14 atoms, 600 k-points, bands at 5 k-points, spin-polarised): 2.0 min on 4 vCPUs (Intel Xeon).", "r²SCAN0 single point with band energies (14 atoms, 5×5×5 k-mesh, bands at 7 k-points, spin-polarised): 3.7 min on 16 vCPUs (Intel Xeon).", "Together these used 28 vCPU-hours."]}}